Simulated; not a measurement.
{"formula": "Cs2PtBrCl5", "space_group": "I4mm", "property": "refractive index and optical absorption", "method": {"name": "r²SCAN+rVV10 by independent particles, moved to HSE06's gap, without excitons, local fields, phonons or spin–orbit coupling", "program": "dft", "known_error": "In our tests on 54 crystals with direct gaps over 1.2 eV, it missed the refractive index measured below the gap by 3% on average, while Abbe numbers were about a quarter too high, and absorption near the edge was often only half the measured."}, "notes": ["If p, d or f levels of Pt form a band edge, spin–orbit coupling mixes them, which can brighten a weak or forbidden transition, though not one that parity forbids, and can shrink the spread between polarisations.", "If this gap lies between the filled and the empty d levels of Pt, excitations within that shell can absorb light far below it.", "The onsets share the error of HSE06's gap. We have no test on such crystals, and in our tests on nine compounds of Pd, Pt or Ir without moments, none an oxide, fluoride or chloride, HSE06 missed the measured gap by 0.3 eV on average, either way.", "Coordinates of k are in the reciprocal axes of the conventional cell.", "The remaining notes are on the crystal's structure and ground state.", "In our tests on compounds of Rh, Ir, Pd, Pt or Au with oxygen or a halogen, the gap in r²SCAN+rVV10 was typically 30 to 50% narrower than HSE06's, which may itself be too wide.", "With spin–orbit coupling a gap in r²SCAN+rVV10 is usually too narrow, so it needn't be nearer the real one than the gap without."], "caution": "Some of these results are doubtful; see the notes after them.", "structure": {"cell": {"a": 7.295, "c": 10.033}, "sites": [["Cs", "4b", 0, 0.5, 0], ["Pt", "2a", 0, 0, 0.2499], ["Br", "2a", 0, 0, 0.0034], ["Cl", "2a", 0, 0, 0.4844], ["Cl", "8c", 0.2267, 0.2267, 0.25]], "relaxed_in": "r²SCAN+rVV10", "starting_structure": "a calculated one from the Alexandria database"}, "values": {"refractive_index_at_long_wavelengths": 1.92, "electronic_permittivity": 3.7, "refractive_index_at_589_nm": 2.0, "refractive_index_at_589_nm_by_polarisation": {"across c": 1.97, "along c": 2.05}, "birefringence_at_long_wavelengths": 0.054, "birefringence_at_589_nm": 0.074, "abbe_number": 16, "onset_of_direct_absorption_at_1_per_μm_eV": 3.45, "onset_above_band_gap_eV": 0.55, "onset_of_direct_absorption_at_10_per_μm_eV": 3.81, "direct_absorption_at_589_nm_per_μm": 0, "efficiency_of_an_ideal_solar_cell_0.5_μm_thick_by_direct_absorption_percent": 1.7}, "ground_state": {"method": "r²SCAN+rVV10", "program": "dft", "energy_above_hull_meV_per_atom": 3, "magnetic_order": "none"}, "notes_on_the_results": {"notes": ["Every transition is moved up by 1.04 eV, which makes the least direct gap 3.00 eV, as in HSE06. The band gap in HSE06 is 2.90 eV, and without phonons nothing is absorbed between the two.", "The transition across r²SCAN+rVV10's least direct gap, at the zone-boundary point k = (0, 0, 1), is forbidden or nearly so: its Kane energy 2|p|²/m is under 0.01 eV. The first transition at that point whose mean Kane energy is 1 eV or more lies 2.39 eV higher.", "Direct absorption that is under 1 per μm, but can still matter in a thick piece, begins at the least direct gap of 3.00 eV.", "Some polarisation reaches 1 per μm at 3.43 eV, and at 3.52 eV all of them do, a spread of 0.09 eV. By axis, it is first reached at 3.43 eV across c and 3.52 eV along c.", "Up to 10 eV, the mean ε₂, smoothed by 0.1 eV, has peaks of 4.3 at 4.5 eV and 5.3 at 6.0 eV.", "Sunlight (AM1.5G) offers 2.5 mA/cm² above the band gap of 2.90 eV, of which a film 500 nm thick on a mirror, with no reflection at its front, absorbs 0.7 by direct transitions. With only the radiative loss of a perfect absorber with that gap, a film's efficiency would be 1.7%.", "Spin–orbit coupling, which is left out, narrows the least direct gap by 0.17 eV, and may move the onsets by as much."]}, "run_times": {"this_property": ["HSE06 single point with band energies (9 atoms, 75 k-points, bands at 4 k-points): 17 s on 16 vCPUs (AMD EPYC).", "r²SCAN+rVV10 single point with independent-particle optics (9 atoms, 75 k-points, 92 bands, k·p interpolation between the k-points): 30 s on 4 vCPUs (AMD EPYC).", "r²SCAN+rVV10 single point with independent-particle optics (9 atoms, 75 k-points, 1 k-point for the optics, 23 empty bands): 21 s on 4 vCPUs (AMD EPYC).", "Together these used 7.9 vCPU-minutes."]}}